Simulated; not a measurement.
{"material": "amorphous SiO₂/largely crystalline HfO₂ with an oxide layer of Th, at 10.9×10¹⁴ cations/cm²", "family": "thinner and thicker dipole layers between amorphous silica and largely crystalline hafnia", "design": {"dopant": "Th", "codopant": null, "share": 50, "cations": 12}, "added_cations_1e14_per_cm2": {"Th": 10.88}, "method": "Learned potentials made this structure. NEP89 quenched the two films, and PET-MAD relaxed them, and then, with every mass set to 25 u, melted the middle of the stack at 5000 K, held it at 3200 K for 4.5 ps, cooled it to 1400 K in 9 ps and then to 100 K, and relaxed it. r²SCAN at 500 eV (PAW, Γ point, dipole correction) then relaxed it for up to 12 steps, towards 0.12 eV/Å. Atoms tagged 0 stayed where the potentials put them, and those tagged 2 moved as one body. The undoped stacks' and crystalline oxides' values were calculated beforehand in the DFT code, with the same PAW files. A threshold shift is the vacuum step of a blank, which is the same stack with a layer of HfO₂, less this stack's. The blank's layer has as many cations as this one. What HSE06 adds to the blank is taken from a blank with eight. No cell was tested for whether bonds still join the silica to the hafnia.", "check_against_measurements": "At this dose the method failed its check. With La, Al and Y, mean shifts from the blank were 0.37 V off, where predicting no shift gives 0.29, though the three came out in the measured order. From the stack with no layer, which wasn't the check's zero, they were 0.20 V off. The measured values were interpolated or scaled from other doses, and the other elements and quantities are unchecked at this one. No measured shift was compared for Th.", "limits": "There is no silicon channel, gate metal or fixed charge, and the layer was put at the interface by hand. The potentials have no explicit long-range electrostatics. PET-MAD's energies favour large dipoles more than r²SCAN's do, so it probably exaggerates differences between layers. The slab's free faces can set its gap. The melt's height is fixed by an assumed volume for each oxide, which the added thickness mostly repeats.", "note": "This is one small glass. Its step scatters from glass to glass by 0.6 to 1.2 V, depending on the layer, so only the mean of many is a prediction. A state's shares are as the DFT code divides it among the atoms, and another division would give other shares.", "zero_of_the_shifts": "The blank only adds HfO₂ to HfO₂, which should shift nothing, yet its vacuum step lies 0.41 ± 0.05 V from that of the stack with no layer, for an unknown cause. So the zero of these shifts is unsure by about that much, and those from the blank were mostly more negative than the measured ones.", "threshold_shift_of_all_cells_V": {"mean": -0.515, "standard_error": 0.069, "cells": 127, "mean_from_the_stack_with_no_layer": -0.105}, "r2SCAN": {"vacuum_step_hafnia_less_silica_eV": -0.457, "slab_gap_eV": 4.166, "highest_filled_state_shares": {"O": 0.9, "Si": 0.0, "Hf": 0.02, "Th": 0.07}, "lowest_empty_state_shares": {"O": 0.4, "Si": 0.0, "Hf": 0.6, "Th": 0.0}, "threshold_shift_V": -0.655, "largest_force_left_eV_per_angstrom": 0.212, "dopants": {"Th": {"effective_coordination_number": 5.59, "oxygen_bond_angstrom": 2.343, "share_of_its_oxygens_on_Si": 0.43, "share_of_its_oxygens_on_Hf": 0.47}}, "Si_O_Si_bridges": 39, "oxygens_on_one_Si": 18, "O_O_bonds": 0}, "structure_from_the_learned_potentials": {"cell_angstrom": [10.5, 10.5, 32.0], "elements": "O O O Si O Si Si Si O O O O O O Si O Si Si O O O O O O Si O Si O O Si Si Si O Si O O O Si Si O O O O O O O O Si O O O Si O Si O O O O O O Si O Si O Si O Si O Si O Si O O O O O O O Hf O O O O O O Hf Hf Hf O Hf O Hf O O Hf O O O O O O O O O O Hf O O Hf O O O O Hf O Hf Hf O O O O Hf O Hf O O Hf O O O Hf Hf O O Hf Hf Hf Hf O Hf Hf O O Hf Th O Th O Th Th Th O Th O Th Th Th O O Th O O O O O O O O O O O O O O Th O O Th O O", "tags": "101000111111111001111000110001010101111100111011101011100000001001110000112112112122122211111222121211211222112211112222212112211111212222212221111111111111111111111111111111111111", "positions_angstrom": [[7.221, 6.347, 11.205], [4.009, 0.845, 6.05], [2.657, 8.993, 10.995], [4.506, 9.771, 6.165], [3.148, 3.468, 6.517], [2.521, 4.906, 7.114], [3.388, 5.056, 10.052], [9.006, 2.968, 9.566], [7.152, 3.152, 12.804], [2.064, 5.807, 16.795], [1.88, 3.129, 18.007], [4.926, 7.554, 11.821], [0.649, 2.952, 13.026], [7.439, 9.38, 12.456], [6.681, 5.147, 16.768], [4.399, 2.02, 8.41], [7.486, 9.611, 6.356], [4.074, 2.219, 10.003], [7.817, 10.379, 15.399], [3.426, 0.828, 10.422], [7.586, 1.065, 11.084], [7.993, 0.663, 6.215], [10.472, 0.589, 6.6], [8.596, 8.468, 5.942], [6.887, 2.498, 11.373], [5.063, 0.004, 15.208], [9.773, 7.464, 6.498], [3.448, 8.718, 5.454], [9.188, 4.302, 8.627], [2.76, 0.011, 11.618], [3.411, 1.947, 7.113], [0.418, 3.117, 17.24], [0.634, 7.739, 5.608], [0.101, 1.726, 12.112], [2.069, 1.305, 7.771], [2.425, 6.212, 10.75], [10.288, 8.667, 15.021], [7.399, 9.983, 10.97], [3.679, 0.66, 14.608], [7.646, 3.44, 10.287], [2.666, 6.396, 6.406], [0.243, 10.16, 8.995], [8.704, 9.217, 10.233], [3.067, 3.486, 10.359], [1.264, 0.62, 11.748], [9.349, 5.873, 6.425], [6.038, 9.759, 10.126], [1.782, 7.649, 11.244], [0.304, 7.943, 10.581], [8.902, 1.745, 8.493], [5.347, 2.43, 10.941], [9.834, 4.478, 7.139], [4.87, 5.348, 10.6], [0.922, 3.974, 14.258], [10.052, 2.487, 10.742], [1.863, 9.152, 7.294], [10.144, 7.732, 8.075], [6.03, 9.548, 5.584], [9.42, 3.087, 6.334], [0.948, 4.583, 7.288], [9.185, 1.55, 6.893], [3.348, 5.159, 8.471], [5.757, 6.754, 10.665], [7.209, 9.273, 7.919], [2.166, 7.961, 6.18], [0.946, 3.07, 15.658], [10.032, 8.754, 9.371], [8.444, 7.36, 13.767], [1.078, 0.036, 7.655], [4.611, 9.432, 7.763], [5.838, 8.989, 8.717], [5.655, 7.423, 9.106], [4.946, 9.765, 21.059], [4.59, 2.635, 20.52], [1.638, 4.314, 26.494], [1.173, 0.076, 18.49], [9.468, 2.772, 21.357], [4.077, 0.804, 26.544], [1.279, 9.494, 22.292], [3.668, 4.757, 18.778], [1.674, 2.567, 24.537], [2.735, 3.997, 22.331], [1.637, 0.814, 26.49], [6.89, 7.808, 26.495], [0.321, 0.717, 22.903], [5.515, 4.308, 25.021], [0.267, 4.31, 25.018], [8.183, 6.057, 26.118], [2.782, 1.194, 22.163], [7.476, 2.642, 22.447], [1.515, 7.536, 12.821], [5.418, 4.385, 19.744], [5.154, 5.869, 21.002], [4.08, 4.306, 26.545], [5.515, 0.806, 25.022], [9.328, 0.809, 26.546], [0.584, 7.685, 22.866], [1.676, 9.558, 24.536], [2.311, 0.244, 15.378], [9.331, 4.308, 26.544], [5.116, 5.647, 16.459], [1.126, 1.95, 20.31], [9.646, 2.561, 24.728], [10.367, 4.564, 17.689], [8.234, 4.55, 22.921], [8.181, 9.556, 26.12], [9.651, 9.562, 24.731], [4.398, 2.556, 24.731], [6.682, 5.897, 22.356], [7.097, 3.702, 20.779], [6.925, 6.059, 24.535], [9.649, 6.059, 24.725], [10.431, 9.41, 20.772], [1.701, 5.333, 18.759], [6.074, 7.823, 22.755], [1.047, 2.474, 22.184], [8.18, 2.558, 26.121], [4.4, 9.555, 24.728], [6.926, 9.553, 24.537], [6.89, 4.31, 26.491], [1.639, 7.807, 26.488], [6.595, 9.771, 22.105], [1.676, 6.055, 24.532], [4.117, 8.005, 20.648], [7.585, 9.186, 20.415], [4.4, 6.056, 24.728], [0.264, 0.812, 25.021], [5.7, 1.142, 22.882], [0.292, 4.398, 22.898], [5.646, 4.076, 22.944], [1.832, 5.898, 22.462], [4.177, 2.567, 22.446], [9.331, 7.807, 26.541], [7.997, 0.78, 21.854], [0.267, 7.808, 25.016], [5.518, 7.806, 25.021], [2.931, 6.056, 26.117], [2.93, 2.558, 26.119], [4.08, 7.806, 26.545], [9.394, 4.774, 21.321], [2.931, 9.555, 26.119], [6.923, 2.557, 24.538], [6.887, 0.807, 26.491], [0.962, 8.614, 19.084], [4.021, 7.866, 17.236], [10.437, 6.881, 18.574], [7.632, 7.735, 18.796], [0.818, 5.416, 20.679], [3.819, 6.437, 13.419], [3.114, 1.01, 19.449], [7.824, 5.284, 13.132], [5.397, 7.591, 19.118], [9.749, 8.951, 12.938], [3.162, 7.299, 22.242], [6.548, 8.723, 14.688], [6.573, 1.368, 16.64], [10.372, 6.639, 16.283], [2.397, 4.68, 14.182], [6.724, 3.634, 16.163], [3.63, 3.76, 16.41], [6.368, 8.428, 16.88], [9.955, 1.867, 17.489], [9.426, 9.279, 18.155], [3.547, 0.146, 13.02], [1.412, 8.431, 17.041], [9.649, 0.72, 12.947], [8.107, 6.315, 20.936], [2.422, 9.34, 20.622], [4.601, 2.177, 17.688], [3.826, 9.751, 18.289], [7.94, 6.124, 16.345], [3.92, 2.254, 14.792], [10.216, 5.057, 14.406], [6.757, 5.16, 18.415], [9.247, 0.672, 19.788], [2.593, 7.2, 19.258], [4.227, 7.932, 14.886], [0.352, 10.401, 16.366], [5.912, 5.872, 13.849], [7.456, 1.07, 18.554]]}, "structure_after_r2SCAN": {"cell_angstrom": [10.5, 10.5, 32.0], "elements": "O O O Si O Si Si Si O O O O O O Si O Si Si O O O O O O Si O Si O O Si Si Si O Si O O O Si Si O O O O O O O O Si O O O Si O Si O O O O O O Si O Si O Si O Si O Si O Si O O O O O O O Hf O O O O O O Hf Hf Hf O Hf O Hf O O Hf O O O O O O O O O O Hf O O Hf O O O O Hf O Hf Hf O O O O Hf O Hf O O Hf O O O Hf Hf O O Hf Hf Hf Hf O Hf Hf O O Hf Th O Th O Th Th Th O Th O Th Th Th O O Th O O O O O O O O O O O O O O Th O O Th O O", "tags": "101000111111111001111000110001010101111100111011101011100000001001110000112112112122122211111222121211211222112211112222212112211111212222212221111111111111111111111111111111111111", "positions_angstrom": [[7.204, 6.328, 11.182], [4.009, 0.845, 6.05], [2.623, 8.952, 10.91], [4.506, 9.771, 6.165], [3.148, 3.468, 6.517], [2.521, 4.906, 7.114], [3.386, 5.023, 10.046], [8.959, 2.968, 9.552], [7.042, 3.137, 12.77], [1.726, 5.771, 16.574], [1.43, 3.083, 17.824], [4.838, 7.53, 11.736], [0.791, 2.88, 12.82], [7.4, 9.322, 12.41], [6.49, 5.166, 16.456], [4.399, 2.02, 8.41], [7.486, 9.611, 6.356], [4.018, 2.184, 9.992], [7.788, 10.29, 15.348], [3.279, 0.827, 10.354], [7.572, 1.048, 11.085], [7.993, 0.663, 6.215], [10.472, 0.589, 6.6], [8.596, 8.468, 5.942], [6.83, 2.468, 11.344], [5.051, 0.016, 15.034], [9.773, 7.464, 6.498], [3.448, 8.718, 5.454], [9.188, 4.302, 8.627], [2.658, -0.036, 11.539], [3.411, 1.947, 7.113], [0.046, 3.095, 16.932], [0.634, 7.739, 5.608], [0.056, 1.666, 12.044], [2.069, 1.305, 7.771], [2.388, 6.158, 10.697], [10.386, 8.733, 14.805], [7.359, 9.974, 10.954], [3.618, 0.652, 14.527], [7.578, 3.406, 10.245], [2.666, 6.396, 6.406], [0.243, 10.16, 8.995], [8.687, 9.225, 10.211], [3.037, 3.465, 10.342], [1.094, 0.43, 11.654], [9.349, 5.873, 6.425], [6.001, 9.792, 10.104], [1.784, 7.602, 11.205], [0.288, 7.912, 10.557], [8.902, 1.745, 8.493], [5.292, 2.332, 10.932], [9.834, 4.478, 7.139], [4.874, 5.3, 10.58], [0.857, 3.928, 14.044], [9.997, 2.468, 10.709], [1.863, 9.152, 7.294], [10.144, 7.732, 8.075], [6.03, 9.548, 5.584], [9.42, 3.087, 6.334], [0.948, 4.583, 7.288], [9.185, 1.55, 6.893], [3.348, 5.159, 8.471], [5.741, 6.731, 10.651], [7.209, 9.273, 7.919], [2.166, 7.961, 6.18], [0.758, 3.005, 15.415], [10.024, 8.755, 9.367], [8.581, 7.309, 13.747], [1.078, 0.036, 7.655], [4.611, 9.432, 7.763], [5.838, 8.989, 8.717], [5.655, 7.423, 9.106], [4.386, 9.621, 20.81], [4.068, 2.49, 20.302], [1.036, 4.144, 26.268], [0.714, -0.032, 18.42], [8.942, 2.598, 21.123], [3.474, 0.634, 26.318], [0.724, 9.325, 22.115], [3.255, 4.708, 18.518], [1.071, 2.397, 24.311], [2.152, 3.839, 22.164], [1.034, 0.644, 26.264], [6.287, 7.638, 26.269], [-0.244, 0.555, 22.689], [4.912, 4.138, 24.795], [-0.336, 4.14, 24.792], [7.58, 5.887, 25.892], [2.272, 1.039, 22.024], [6.908, 2.502, 22.237], [1.557, 7.474, 12.778], [5.039, 4.073, 19.262], [4.684, 5.662, 20.664], [3.477, 4.136, 26.319], [4.912, 0.636, 24.796], [8.725, 0.639, 26.32], [0.013, 7.514, 22.653], [1.073, 9.388, 24.31], [2.244, 0.254, 15.295], [8.728, 4.138, 26.318], [4.882, 5.46, 16.06], [0.665, 1.796, 20.158], [9.044, 2.391, 24.502], [9.958, 4.538, 17.282], [7.67, 4.382, 22.698], [7.578, 9.386, 25.894], [9.048, 9.392, 24.505], [3.795, 2.386, 24.505], [6.116, 5.717, 22.05], [6.611, 3.599, 20.545], [6.322, 5.889, 24.309], [9.046, 5.889, 24.499], [9.917, 9.23, 20.602], [1.248, 5.26, 18.55], [5.432, 7.659, 22.398], [0.496, 2.326, 21.996], [7.577, 2.388, 25.895], [3.797, 9.385, 24.502], [6.323, 9.383, 24.311], [6.287, 4.14, 26.265], [1.036, 7.637, 26.262], [6.03, 9.65, 21.854], [1.073, 5.885, 24.306], [3.721, 7.686, 20.574], [7.088, 9.118, 20.216], [3.797, 5.886, 24.502], [-0.339, 0.642, 24.795], [5.124, 0.989, 22.654], [-0.299, 4.245, 22.682], [5.094, 3.913, 22.716], [1.23, 5.728, 22.237], [3.63, 2.478, 22.224], [8.728, 7.637, 26.315], [7.439, 0.651, 21.673], [-0.336, 7.638, 24.79], [4.915, 7.636, 24.795], [2.328, 5.886, 25.891], [2.327, 2.388, 25.893], [3.477, 7.636, 26.319], [8.829, 4.598, 21.088], [2.328, 9.385, 25.893], [6.32, 2.387, 24.312], [6.284, 0.637, 26.265], [0.495, 8.468, 18.936], [3.618, 7.94, 17.092], [10.125, 6.73, 18.32], [7.185, 7.616, 18.602], [0.28, 5.207, 20.434], [3.794, 6.398, 13.399], [2.651, 0.702, 19.515], [7.787, 5.252, 13.154], [4.913, 7.561, 18.938], [9.71, 8.971, 12.809], [2.642, 7.025, 22.113], [6.462, 8.616, 14.672], [6.608, 1.533, 16.282], [10.127, 6.668, 16.005], [2.324, 4.633, 14.063], [6.997, 3.817, 15.693], [3.277, 3.775, 16.306], [5.983, 8.384, 16.796], [9.546, 1.85, 17.056], [9.064, 9.101, 17.989], [3.429, 0.179, 12.932], [1.155, 8.385, 16.946], [9.588, 0.779, 12.98], [7.603, 6.186, 20.728], [1.93, 9.124, 20.506], [4.926, 2.809, 17.537], [3.436, 9.911, 17.957], [7.65, 6.343, 16.154], [3.915, 2.234, 14.772], [10.125, 4.985, 14.114], [6.448, 5.175, 18.109], [8.76, 0.497, 19.649], [2.172, 7.068, 19.144], [4.053, 7.961, 14.793], [0.194, 10.409, 16.241], [5.996, 6.221, 13.785], [7.152, 1.03, 18.288]]}, "run_times": ["melt and quench of 2 cells with the learned potential PET-MAD, 64 runs (180 atoms): 2,198 to 5,347 s each on 4 vCPUs (AMD EPYC, Intel Xeon).", "r²SCAN relaxation, 127 runs (180 atoms): 214 to 1,680 s each on 16 vCPUs (AMD EPYC, Intel Xeon).", "HSE06 single point, 4 runs (180 atoms): 546 to 1,137 s each on 16 vCPUs (AMD EPYC, Intel Xeon)."]}